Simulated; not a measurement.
{"fragment": "F", "formula": "F", "covered_by": "F*, 12 in the cell, or 10.7 a nm²", "face": "Mo(110)", "about": "Part of a network of reactions for the thermal atomic layer deposition of Mo on itself. The slab was cut from the crystal at rev-vdW-DF2's lattice (a = 3.149 Å), and is 6.7 Å thick, with its lowest 50% of atoms held. In rev-vdW-DF2's tests of this slab with Cl, CO and an adatom, a finer k-mesh than the energies' moved an energy of adsorption by up to 0.03 eV (1.5%), a wider cell (where the site was the same) by 0.02 eV (0.8%), and more held layers by 0.02 eV (0.9%), where the percentages are of those energies' mean size. ", "method": "Plane-wave PAW DFT in our DFT code. rev-vdW-DF2 made the structures and vibrations, from starts that learned potentials proposed, and r²SCAN+rVV10, optB88-vdW and RPBE are single points on those structures. optB88-vdW is close kin to rev-vdW-DF2, so their agreement shows little. RPBE has no dispersion, so it binds large fragments too weakly, to the slab and to each other. A star marks what is adsorbed. Energies are electronic, with no zero-point energy unless they say so. PET-MAD ran with D3 dispersion. The slab is Mo64, with its lowest 32 atoms held, in a cell of 1.12 nm² by 22.5 Å, with a dipole correction. Its k-mesh is 2×2 shifted for structures and 3×3 for energies, which are extrapolated from a Gaussian smearing of 0.2 eV. Each energy had a search for lower electronic states. rev-vdW-DF2's also tested for a magnet, and the other methods have spin only where it found one. In a bond or a structure the slab's atoms are marked (s) and the layer's (l), and z is from the slab's highest atom under the layer alone. Atoms count as bonded within 1.22 times the sum of their covalent radii plus 0.1 Å, and hollows of different stacking aren't told apart. Wavenumbers are with the slab held still, so by the reduced mass the stretch of a bond to one of its atoms is too low, by up to about half where that atom is much the lighter. The layer is held still too, so the stretch of a heavy atom's bond to one of its light atoms can be several times too low. The layer's copies are spectators, and whatever the equation names is added to them. Every structure has that same count, which stay whole on the slab but are arranged anew, and its energy is taken against the layer alone, as its own search arranged it, which needn't be the lowest way. What is added can squeeze the spectators into the rest of a small cell, which can cost more than on a wide face at this coverage. Only a metal atom that is added, bare or in a complex, may bond to spectators, and not if one of its ligands is their like. Any other bond to one counts as another species, and so as another step. Whether such a layer would form, or last at a process's temperature, isn't tested here.", "the_layer_alone_in_rev-vdW-DF2": {"copies_by_their_bonds": {"F to 3 Mo": 8, "F to 2 Mo": 4}}, "known_errors": ["Against 9 binding energies of H, O and small molecules on Ru, Rh and Ir, derived from measurements, the mean absolute error was 0.33 eV (29% of the mean size) in rev-vdW-DF2, 0.49 (43%) in r²SCAN+rVV10, 0.33 (29%) in optB88-vdW and 0.29 (25%) in RPBE. In rev-vdW-DF2, all of them were too strong. RPBE's error is mostly that of NH₃ and two alkanes, which it binds too weakly or not at all. In rev-vdW-DF2, 7 differences between them of over 0.2 eV (0.61 on average) were 25% off, and 100% had the right sign. So rev-vdW-DF2 missed our pass mark (0.2 eV and 25%, with differences under 50% off and 85% right in sign). Trends between faces are barely tested. No measured case had a halogen, a precursor or a large ligand, or was on Mo or a compound.", "That check is of clean faces. Among spectators only two values were checked, water's binding among O on Ru and CO's barrier to burning among O on Rh (with 0.44 of a layer, against the measured 0.5), and the mean absolute error was 0.18 eV (20% of the mean size) in rev-vdW-DF2, 0.33 (37%) in r²SCAN+rVV10, 0.18 (21%) in optB88-vdW and 0.27 (30%) in RPBE. These are too few for a pass.", "A lower arrangement may exist. A fragment that is no step's reactant has seldom had such a start.", "Of 161 random states and tops on covered faces, a search twice as long from another seed found one lower by over 0.1 eV for 29 (18%), by 1.12 eV at most, and only a higher one for 25. It found one for 1 of the 2 that had none.", "In 14 random cases with no spin in the narrower cells, VASP's r²SCAN+rVV10 gave the saddles' heights over their two ends within 0.008 eV of this program's on average (1.0% of their mean size), and 0.04 eV at worst."], "search": "The learned potential PET-MAD relaxed 56 starts, and then 32 changes to the lowest. Another learned potential relaxed the lowest again. DFT relaxed 6 of the proposed structures. The given state is from one that was taken from the path of a step.", "reaction": "F(g) → F*", "its_energy_eV": {"covered": {"rev-vdW-DF2": -4.99, "r²SCAN+rVV10": -4.95, "optB88-vdW": -4.97, "RPBE": -4.41, "range": "0.58 eV, 12% of their mean size (0.04 eV without RPBE)", "signs": "agree"}, "clean": {"rev-vdW-DF2": -5.18, "r²SCAN+rVV10": -5.14, "optB88-vdW": -5.18, "RPBE": -4.61}}, "rise_from_the_clean_face_eV": {"rev-vdW-DF2": 0.2, "r²SCAN+rVV10": 0.2, "optB88-vdW": 0.21, "RPBE": 0.2, "range": "0.01 eV, 5% of their mean size (0.01 eV without RPBE)", "signs": "agree"}, "in_rev-vdW-DF2": {"bonded": "F to 3 Mo", "bonded_on_the_clean_face": "F to 3 Mo", "bonds_to_the_slab_Å": {"F1–Mo(s)": [2.12, 2.25, 2.34]}, "bader_charge_e": -0.69, "work_function_eV": {"the_layer_alone": 5.59, "with_it": 5.8}, "wavenumbers_cm-1": "206 257 378", "to_the_nearest_spectators_Å": ["F1–F(l) 2.68", "F1–F(l) 2.70", "F1–F(l) 2.78"], "structure_Å": "F1 0.00 0.00 1.33; Mo(s) -1.33 0.86 -0.08; Mo(s) -0.44 -1.88 0.00; Mo(s) 1.66 0.63 -0.04; F(l) -0.91 2.52 1.40; F(l) -1.82 -1.98 1.61; F(l) 0.97 -2.61 1.42"}, "run_times": ["a search for a fragment's layers with the learned potential PET-MAD (90 atoms): 5,253 s on 16 vCPUs (AMD EPYC).", "anneals by molecular dynamics, and relaxations with a learned potential, and not DFT (76 atoms): 202 s on one shared H100.", "relaxations with a learned potential, and not DFT, 2 runs (76 to 77 atoms): 2 s each on one shared H100.", "rev-vdW-DF2 relaxation of a slab in our DFT code, 11 runs (76 to 77 atoms): 44 to 165 s each on 16 vCPUs (AMD EPYC, Intel Xeon).", "rev-vdW-DF2 single point on a slab in our DFT code, with a search for lower electronic states, 4 runs (76 to 77 atoms): 23 to 618 s each on 16 vCPUs (AMD EPYC, Intel Xeon).", "a search for a fragment's poses with the learned potential PET-MAD (65 atoms): 41 s on 16 vCPUs (AMD EPYC).", "a search for a fragment's poses among spectators with the learned potential PET-MAD (77 atoms): 205 s on 16 vCPUs (AMD EPYC).", "r²SCAN+rVV10 single point on a slab in our DFT code, with a search for lower electronic states, 2 runs (76 to 77 atoms): 183 to 255 s each on 16 vCPUs (Intel Xeon).", "optB88-vdW single point on a slab in our DFT code, with a search for lower electronic states, 2 runs (76 to 77 atoms): 45 to 79 s each on 16 vCPUs (AMD EPYC, Intel Xeon).", "RPBE single point on a slab in our DFT code, with a search for lower electronic states, 2 runs (76 to 77 atoms): 31 to 36 s each on 16 vCPUs (AMD EPYC).", "rev-vdW-DF2 force constants of an adsorbate by finite differences in our DFT code (77 atoms): 75 s on 16 vCPUs (AMD EPYC)."]}